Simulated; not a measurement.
{"formula": "ThSe2", "space_group": "Pnma", "property": "large polarons", "method": {"name": "r²SCAN+rVV10, by Fröhlich's model and Feynman's solution of it, from the band masses, the Born charges and the vibrations at Γ, with the response to a field in r²SCAN", "program": "dft", "known_error": "In our tests on six simple semiconductors and halides, the electrons' coupling lay within 20% of the value that follows from measurements in five (listed by Devreese, arXiv:cond-mat/0004497) and was half of it in CuCl (whose measured phonon we took from memory), and holes, edges of d or f bands and compounds of Pb, Bi or Po weren't tested."}, "notes": ["Spin–orbit coupling is left out. Where an edge is made of the levels of Th or Se, other than s levels, it can change that carrier's mass severalfold, and the other values change with the mass.", "Masses are in electron masses, at the polar phonons' energy from each band edge, and α is the Fröhlich coupling. The model leaves out short-range forces, which can trap a carrier whatever its α.", "The remaining notes are on the crystal's structure and ground state.", "With spin–orbit coupling a gap in r²SCAN+rVV10 is usually too narrow, so it needn't be nearer the real one than the gap without."], "caution": "Some of these results are doubtful; see the notes after them.", "structure": {"cell": {"a": 7.599, "b": 4.428, "c": 9.077}, "sites": [["Th", "4c", 0.2518, 0.25, 0.1213], ["Se", "4c", 0.0289, 0.25, 0.8357], ["Se", "4c", 0.1405, 0.25, 0.4298]], "relaxed_in": "r²SCAN+rVV10", "starting_structure": "a measured one from the Crystallography Open Database"}, "values": {"electron_frohlich_coupling": 1.4, "electron_polaron_binding_meV": 32, "electron_polaron_mass_m_e": 0.99, "hole_frohlich_coupling": 1.06, "hole_polaron_binding_meV": 24, "hole_polaron_mass_m_e": 0.49, "mean_longitudinal_polar_phonon_meV": 22}, "ground_state": {"method": "r²SCAN+rVV10", "program": "dft", "energy_above_hull_meV_per_atom": 0, "magnetic_order": "none"}, "notes_on_the_results": {"notes": ["ε∞ is 9.88 and ε₀ is 26.6, and 1/ε∞ − 1/ε₀, as a mean over directions, is 0.0636. The longitudinal polar modes that screen most lie between 16 and 28 meV.", "Electrons, at Γ: the conductivity mass is 0.76, and α uses ⟨√m⟩² = 0.78. Summed over the polar modes, α is 1.40, and with a mean phonon of 22 meV the length √(ħ/2mω) is 14.8 Å. The polaron is bound by 31.9 meV, and its mass is 0.99.", "Holes, at Γ: the conductivity mass is 0.40, and α uses ⟨√m⟩² = 0.44. Summed over the polar modes, α is 1.06, and with a mean phonon of 22 meV the length √(ħ/2mω) is 19.6 Å. The polaron is bound by 24.0 meV, and its mass is 0.49. With the band's anisotropy, the coupling is taken to add to the polaron's mass as α = 1.22 would in a round band. By direction and band, the masses run from about 0.20 to 0.89 or more, so one mass stands for them only roughly.", "With so narrow a calculated gap, ε∞ and a light band's mass can be far off, and the polarons' values with them.", "The remaining notes are on the crystal's structure and ground state.", "At its size, the gap in r²SCAN+rVV10 is typically 20 to 40% too narrow, by our tests, and can be under half the real one."]}, "run_times": {"this_property": ["r²SCAN+rVV10 finite-difference Γ-point phonons with their ground state (12 atoms, 72 k-points): 73 s on 16 vCPUs (AMD EPYC).", "r²SCAN DFPT permittivity and Born charges with their ground state (12 atoms, 72 k-points, further k-points of its own for the field's response): 5.6 min on 4 vCPUs (Intel Xeon 6975P-C).", "r²SCAN+rVV10 single point with band energies (12 atoms, 72 k-points, bands at 56 k-points): 11 s on 16 vCPUs (AMD EPYC).", "Together these used 45 vCPU-minutes."]}}